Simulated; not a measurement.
{"material": "amorphous Ge₄₆Sb₁₉As₅Te₃₀", "nominal_atomic_percent": {"As": 5.0, "Ge": 46.0, "Sb": 19.0, "Te": 30.0}, "how_its_cells_were_made": "A learned potential (a NEP) cooled 6 melts of about 100 atoms (starting temperature 1200 K) at 0.7 K/ps, under 0.3 GPa, and another, PET-MAD, annealed them. VASP, in r²SCAN+rVV10 without spin, then relaxed each glass's atoms and volume at 0 K. The melts were cooled under a load, which was chosen to bring six trial glasses near their measured densities. So fast a quench leaves more disorder than a real glass has, and the composition may really crystallise or unmix.", "cell": "Number 5 of 6. One cell's values scatter about the glass's.", "atoms_in_the_cell": {"As": 5, "Ge": 46, "Sb": 19, "Te": 30}, "structure": {"method": "A learned potential's quench, last relaxed in r²SCAN+rVV10 by our DFT code.", "cubic_cell_side_angstrom": 14.253, "positions_angstrom": {"As": [[13.1, 10.33, 12.03], [3.67, 0.41, 9.3], [13.13, 11.22, 9.72], [11.25, 8.76, 11.66], [8.43, 7.1, 13.92]], "Ge": [[12.73, 9.4, 8.04], [2.47, 4.32, 4.54], [1.11, 0.41, 0.46], [7.53, 8.11, 10.35], [12.03, 6.26, 4.69], [11.22, 4.95, 11.36], [13.22, 7.06, 8.65], [12.52, 3.62, 7.55], [12.82, 6.78, 11.13], [9.19, 2.23, 9.38], [11.15, 3.84, 13.59], [9.28, 12.22, 6.01], [9.71, 11.22, 13.99], [0.71, 4.07, 7.93], [4.89, 5.95, 9.96], [10.04, 1.64, 13.45], [5.9, 6.89, 4.65], [14.19, 3.87, 2.47], [3.96, 12.11, 12.27], [0.88, 11.2, 0.24], [3.52, 2.24, 10.94], [11.73, 12.25, 12.98], [3.49, 3.65, 0.65], [1.32, 6.56, 7.71], [6.56, 13.16, 1.8], [5.31, 3.54, 9.86], [4.81, 11.88, 0.46], [6.08, 7.51, 8.39], [5.25, 13.29, 10.48], [5.45, 6.86, 2.17], [1.29, 8.35, 2.32], [10.22, 8.8, 13.92], [7.75, 1.08, 2.45], [10.97, 0.0, 11.77], [8.73, 11.8, 1.91], [13.19, 9.39, 5.53], [1.27, 4.71, 13.19], [7.56, 3.35, 10.91], [7.32, 14.01, 11.6], [11.48, 3.09, 9.75], [11.67, 5.86, 7.11], [1.38, 11.5, 9.57], [4.55, 9.56, 8.67], [5.02, 9.35, 1.32], [5.19, 8.98, 5.79], [0.45, 7.22, 12.78]], "Sb": [[11.64, 3.84, 3.5], [12.04, 13.82, 8.05], [10.96, 8.71, 4.06], [13.0, 1.05, 10.44], [7.32, 10.44, 5.03], [9.06, 5.58, 7.59], [8.69, 5.87, 11.45], [9.23, 13.84, 9.78], [6.2, 4.46, 1.04], [2.11, 12.21, 5.98], [5.02, 2.07, 7.62], [5.54, 12.53, 4.27], [1.23, 3.61, 10.65], [8.77, 2.79, 6.83], [9.32, 10.13, 10.18], [11.42, 1.73, 6.06], [6.37, 8.52, 12.77], [12.23, 9.25, 1.47], [7.38, 1.94, 13.22]], "Te": [[10.05, 5.01, 1.44], [2.28, 2.35, 6.67], [3.57, 9.71, 11.13], [7.77, 0.08, 5.01], [5.05, 6.03, 12.65], [3.75, 9.96, 3.74], [3.52, 2.13, 3.1], [2.91, 6.18, 2.31], [8.47, 6.32, 4.91], [3.89, 1.36, 13.35], [10.33, 0.75, 1.65], [10.66, 12.04, 3.73], [1.42, 12.86, 12.24], [6.46, 3.15, 3.58], [2.04, 9.69, 7.38], [2.59, 12.71, 1.77], [5.98, 11.79, 8.44], [2.59, 8.98, 14.22], [0.28, 7.11, 4.97], [2.3, 6.29, 10.32], [0.68, 13.75, 7.99], [13.49, 6.81, 0.97], [4.53, 5.16, 6.06], [0.64, 1.35, 3.22], [7.84, 9.35, 2.45], [7.44, 11.61, 12.72], [10.11, 9.37, 7.56], [13.59, 3.01, 14.16], [12.93, 13.2, 0.87], [14.14, 11.55, 4.42]]}}, "density": {"method": "The volume that VASP's r²SCAN+rVV10 gave after the learned potential's quench.", "known_error": "It was about 4% under the measured density in 32 chalcogenide glasses and films.", "g_per_cm3": 5.65}, "thermal_conductivity": {"method": "Calculated by the harmonic theory of Allen and Feldman, in r²SCAN+rVV10 without spin, by our plane-wave PAW DFT code. That relaxed the cell's atoms again at its volume, to 0.003 eV/Å, and found its force constants by perturbation theory, at 300 eV and Γ. They were interpolated to 4×4×4 wavevectors. The long-ranged forces of the Born charges are left out in this cell, where the filled and empty levels at that k-point, which may be a defect's, lie within 0.5 eV, and the levels there are smeared by 0.05 eV. A mode's diffusivity sums its couplings to the others by the heat flux, and we gave that sum's delta function a Gaussian's standard deviation of 0.38 meV, which is four spacings of the lower half of the modes. The modes have Bose–Einstein statistics, and the structure is frozen at every temperature. Anharmonicity, the long free paths of sound waves, any electrons' heat and a film's interfaces are left out.", "known_error": "It usually reads low, and it failed its check on changes. For about 35 chalcogenide glasses and films at room temperature, it gave a median of about 0.75 of the measured value, and 0.6 to 1.15 for eight in ten. Most bulk selenides read about 0.7, as did Ge₂Sb₂Te₅, the best-measured film, while one laboratory's films and two Te-rich glasses mostly read high. It followed the changes among bulk Ge–Ga–Se glasses, but among like tellurides it did worse than assuming none. Other temperatures are unchecked, and many such glasses soften or crystallise below 600 K.", "at_300_k_w_per_m_k": 0.189, "along_x_y_and_z_at_300_k_w_per_m_k": [0.189, 0.197, 0.182], "by_temperature_w_per_m_k": {"100 K": 0.173, "150 K": 0.183, "200 K": 0.187, "250 K": 0.188, "300 K": 0.189, "400 K": 0.191, "500 K": 0.191, "600 K": 0.191}}, "run_times": ["r²SCAN+rVV10 relaxation, perturbation theory and Allen–Feldman sums in our DFT code (100 atoms): 847 s on 16 vCPUs (AMD EPYC)."]}